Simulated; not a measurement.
{"step": "Rh(acac)2* → Rh(acac)* + acac*", "abbreviations": {"acac": "acetylacetonate, C5H7O2"}, "face": "Rh(100)", "about": "Part of a network of reactions for the thermal atomic layer deposition of Rh on itself. The slab was cut from the crystal at rev-vdW-DF2's lattice (a = 3.811 Å), and is 7.6 Å thick, with its lowest 60% of atoms held. In rev-vdW-DF2 its surface energy is 14% above that of the lowest face that was tried, (111). In rev-vdW-DF2's tests of this slab with Cl, CO and an adatom, a finer k-mesh than the energies' moved an energy of adsorption by up to 0.01 eV (0.6%), a wider cell (where the site was the same) by 0.007 eV (0.4%), and more held layers by 0.02 eV (1.1%), where the percentages are of those energies' mean size.", "method": "Plane-wave PAW DFT in our DFT code. rev-vdW-DF2 made the structures and vibrations, from starts that learned potentials proposed, and r²SCAN+rVV10, optB88-vdW and RPBE are single points on those structures. optB88-vdW is close kin to rev-vdW-DF2, so their agreement shows little, and RPBE has no dispersion, so it binds large fragments too weakly. A star marks what is adsorbed. Each fragment is alone in its cell on a clean face, where a film that grows is crowded and rough. Energies are electronic, with no zero-point energy unless they say so. The slab is Rh125, with its lowest 75 atoms held, in a cell of 1.82 nm² by 25 Å, with a dipole correction. Its k-mesh is 2×2 shifted for structures and 3×3 shifted for energies, which are extrapolated from a Gaussian smearing of 0.2 eV. Each energy had a search for lower electronic states. rev-vdW-DF2's also tested for a magnet, and the other methods have spin only where it found one. Wavenumbers are with the slab held still, so by the reduced mass the stretch of a bond to one of its atoms is too low, by up to about half where that atom is much the lighter. Reactants and products are each at their lowest found, and apart, from runs that aren't among those timed here. Atoms count as bonded within 1.22 times the sum of their covalent radii plus 0.1 Å, and hollows of different stacking aren't told apart.", "search": "The learned potential PET-MAD began 32 scans, and refined the lowest, which it also tried at 24 other places. Another learned potential climbed from 32 copies of the lowest tops. DFT tried 1 of the lowest paths, and a lower one may exist. Moves between sites and conformers are taken to be faster than the step. One calculator jumped between all these structures, which is the likely cause of any warning on its trajectory's energy.", "known_errors": ["Against 15 barriers of small molecules on Ru, Rh, Ir and NiAl, derived from measurements (three are those of functionals that match molecular beams, one of them RPBE), the mean absolute error was 0.41 eV (46% of the mean size) in rev-vdW-DF2, 0.50 (55%) in r²SCAN+rVV10, 0.35 (39%) in optB88-vdW and 0.16 (18%) in RPBE. On average rev-vdW-DF2 put the 7 from the gas 0.56 eV (77%) too low, the 5 splittings on the surface 0.29 eV (31%) too low and the 3 recombinations 0.28 eV (22%) too high. In rev-vdW-DF2, 29 differences between them of over 0.2 eV (0.87 on average) were 58% off, and 86% had the right sign. So rev-vdW-DF2 missed our pass mark (0.2 eV and 25%, with differences under 50% off and 85% right in sign). RPBE met it. Trends between faces are barely tested. No measured case had a halogen, a precursor or a large ligand, or was on Mo or a silicide.", "In all 26 whole reactions that were checked against tabulated enthalpies (of metal halides, carbonyls and RuO₄), all four methods put the way from the gaseous precursor to the film too far uphill, by a mean 1.6 to 1.9 eV a molecule (47% to 57% of the mean size). Their spread doesn't show this error, and how it's shared among the steps is unknown.", "A random 162 steps were searched again on PET-MAD alone, about three times as hard and from another seed. In rev-vdW-DF2 its top was over 0.1 eV lower (about 14% of a typical barrier) in 24, and that much higher in 11. Only 10 of the lower ones were converged saddles that lead to the products, and those were at most 0.5 eV lower.", "As a test of the program alone, VASP made r²SCAN+rVV10 single points on the same structures for 1099 steps of smaller fragments without spin. Its barriers differed from our DFT code's by a mean 0.004 eV (0.6% of their mean size), and by at most 0.03."], "outcome": "The top is a saddle that was converged on DFT's forces, with a negative curvature along its mode. DFT relaxations from its two sides gave the structures before and after it. Those could stop at 0.05 eV/Å, so either may be a shelf and no true minimum. It's the highest point of a path of several stages, not all of which DFT followed. The reactants are still whole on both sides of this saddle, so it only changes how they're bound. ", "top_above_the_reactants_eV": {"rev-vdW-DF2": 0.69, "r²SCAN+rVV10": 0.78, "optB88-vdW": 0.73, "RPBE": 0.43, "range": "0.35 eV, 53% of their mean size (0.09 eV without RPBE)"}, "reaction_energy_eV": {"rev-vdW-DF2": -0.18, "r²SCAN+rVV10": -0.1, "optB88-vdW": -0.08, "RPBE": -0.42, "range": "0.34 eV, 174% of their mean size (0.10 eV without RPBE)", "signs": "agree"}, "rates": {"about": "By transition-state theory, at kT/h over the highest in free energy of the top and the two sides, with no tunnelling, diffusion or count of equivalent paths. Where two fragments meet, a constant is per site, and is to be multiplied by both coverages. The adsorbate's atoms vibrate harmonically on a rigid slab, with imaginary modes and those under 50 cm⁻¹ raised to that, which understates the entropy of what is loosely bound.", "°C": [200, 300, 400], "forward": {"rev-vdW-DF2_zero_point_change_to_the_top_eV": -0.04, "rev-vdW-DF2_prefactor_over_the_top_at_300_°C_per_s": "5.4e+13", "log10_rate_constant_per_s": {"rev-vdW-DF2": [6.8, 8.1, 9.0], "r²SCAN+rVV10": [5.8, 7.3, 8.3], "optB88-vdW": [6.4, 7.7, 8.7], "RPBE": [9.5, 10.3, 10.9], "range": [3.7, 3.0, 2.6], "range_without_RPBE": [1.0, 0.8, 0.7]}}, "backward": {"rev-vdW-DF2_zero_point_change_to_the_top_eV": 0.01, "rev-vdW-DF2_prefactor_over_the_top_at_300_°C_per_s": "2.0e+13", "log10_rate_constant_per_s": {"rev-vdW-DF2": [3.9, 5.6, 6.8], "r²SCAN+rVV10": [3.7, 5.4, 6.6], "optB88-vdW": [4.6, 6.1, 7.2], "RPBE": [4.1, 5.7, 6.9], "range": [0.9, 0.7, 0.6], "range_without_RPBE": [0.9, 0.7, 0.6]}}}, "in_rev-vdW-DF2": {"apart": {"Rh(acac)2*": "Rh to 1 Rh; C to 1 Rh (×6); O to 1 Rh (×2)", "Rh(acac)*": "Rh to 4 Rh; C to 1 Rh (×3); O to 1 Rh", "acac*": "C to 1 Rh (×2); O to 1 Rh (×2); C to 2 Rh"}, "along_the_path": {"before": {"eV_against_the_top_on_the_structures_mesh": -0.39, "parting_Rh1–O21_Å": 2.1, "bonded": "Rh to 4 Rh; C to 1 Rh (×4); O to 1 Rh (×3); C to 2 Rh (×2); H to 1 Rh"}, "top": {"eV_against_the_top_on_the_structures_mesh": 0.0, "parting_Rh1–O21_Å": 2.35, "bonded": "Rh to 4 Rh; C to 2 Rh (×2); C to 1 Rh (×2); O to 1 Rh (×2)"}, "after": {"eV_against_the_top_on_the_structures_mesh": -0.01, "parting_Rh1–O21_Å": 2.62, "bonded": "Rh to 4 Rh; C to 2 Rh (×2); C to 1 Rh (×2); O to 1 Rh (×2)"}}, "at_the_top": {"bonds_to_the_slab_Å": {"Rh1–Rh(s)": [2.56, 2.56, 2.58, 2.68], "C8–Rh(s)": [2.32, 2.48], "C20–Rh(s)": [2.15], "O21–Rh(s)": [2.04], "C22–Rh(s)": [2.31, 2.47], "C24–Rh(s)": [2.17], "O29–Rh(s)": [2.05]}, "own_bonds_Å": {"C2–C6": 1.5, "Rh1–O7": 2.1, "C6–O7": 1.27, "C6–C8": 1.47, "C8–C10": 1.48, "C10–C11": 1.5, "Rh1–O15": 2.12, "C10–O15": 1.27, "C16–C20": 1.51, "Rh1–O21": 2.35, "C20–O21": 1.35, "C20–C22": 1.46, "C22–C24": 1.46, "C24–C25": 1.51, "C24–O29": 1.34}, "bader_charge_e": -0.59, "bader_charges_e": {"Rh1": 0.63, "C2": 0.0, "C6": 0.8, "O7": -1.04, "C8": -0.17, "C10": 0.79, "C11": 0.0, "O15": -1.04, "C16": 0.03, "C20": 0.54, "O21": -0.98, "C22": -0.12, "C24": 0.57, "C25": 0.02, "O29": -1.01}, "work_function_eV": {"clean": 5.37, "with_it": 4.5}, "d_band_centre_of_the_bonded_atoms_when_clean_eV": -1.69, "largest_move_of_a_slab_atom_Å": 0.19, "wavenumbers_cm-1": "48i 58 78 80 87 93 98 123 134 142 149 151 153 167 174 205 216 218 219 224 229 263 272 301 326 372 378 414 415 463 465 520 536 557 568 611 638 801 813 838 867 877 942 948 970 975 976 980 987 988 996 1085 1117 1152 1183 1211 1229 1285 1331 1334 1336 1338 1367 1389 1391 1398 1402 1410 1413 1415 1417 1441 1474 2812 2887 2907 2910 2915 2944 2962 2967 2991 3018 3018 3020 3036 3053", "structure_Å": "Rh1 0.00 0.00 1.80; C2 -3.99 -0.73 3.24; H3 -4.90 -0.31 2.78; H4 -4.00 -1.82 3.15; H5 -3.99 -0.47 4.31; C6 -2.75 -0.16 2.62; O7 -1.69 -0.85 2.72; C8 -2.75 1.21 2.09; H9 -3.75 1.69 2.15; C10 -1.71 2.08 2.66; C11 -2.07 3.47 3.10; H12 -2.94 3.87 2.54; H13 -2.34 3.43 4.17; H14 -1.21 4.15 2.99; O15 -0.58 1.63 3.03; C16 3.95 2.19 2.97; H17 3.62 2.04 4.01; H18 5.05 2.13 2.93; H19 3.63 3.20 2.66; C20 3.30 1.15 2.09; O21 1.96 1.29 2.02; C22 3.93 -0.17 2.03; H23 4.95 -0.18 2.41; C24 3.26 -1.47 2.13; C25 3.94 -2.56 2.94; H26 3.59 -2.49 3.99; H27 3.64 -3.55 2.56; H28 5.03 -2.48 2.91; O29 1.93 -1.59 2.09; Rh(s) -1.40 -1.42 0.02; Rh(s) -1.46 1.34 0.17; Rh(s) 1.29 -1.47 0.14; Rh(s) 1.33 1.38 0.09; Rh(s) -4.13 1.30 0.03; Rh(s) 4.01 1.32 0.07; Rh(s) 4.01 -1.43 0.10"}}, "notes": ["Whatever has over nine atoms other than H is in a wider cell than the rest. Each energy is taken against its own cell's clean slab."], "run_times": ["a search for a fragment's poses with the learned potential PET-MAD (154 atoms): 1,395 s on 16 vCPUs (AMD EPYC).", "a search for a step's saddles with the learned potential PET-MAD (154 atoms): 4,840 s on 16 vCPUs (AMD EPYC).", "rev-vdW-DF2 search for a saddle and its ends in our DFT code, with the learned potential PET-MAD choosing the steps, 2 runs (154 atoms): 1,766 to 5,465 s each on 16 vCPUs (AMD EPYC, Intel Xeon).", "rev-vdW-DF2 relaxation of a slab in our DFT code (125 atoms): 209 s on 16 vCPUs (Intel Xeon).", "a run of our DFT code that needed more memory, 2 runs (125 to 154 atoms): 460 to 912 s each on 16 vCPUs (AMD EPYC, Intel Xeon).", "rev-vdW-DF2 single point on a slab in our DFT code, with a search for lower electronic states, 2 runs (125 to 154 atoms): 475 to 1,073 s each on 32 vCPUs (AMD EPYC, Intel Xeon).", "r²SCAN+rVV10 single point on a slab in our DFT code, with a search for lower electronic states, 2 runs (125 to 154 atoms): 538 to 561 s each on 16 vCPUs (Intel Xeon).", "optB88-vdW single point on a slab in our DFT code, with a search for lower electronic states, 2 runs (125 to 154 atoms): 151 to 220 s each on 16 vCPUs (AMD EPYC).", "RPBE single point on a slab in our DFT code, with a search for lower electronic states, 2 runs (125 to 154 atoms): 163 to 285 s each on 16 vCPUs (AMD EPYC, Intel Xeon).", "rev-vdW-DF2 single point on a slab in our DFT code, with a search for lower electronic states (125 atoms): 210 s on 16 vCPUs (Intel Xeon).", "searches for saddles and their ends with a learned potential, and not DFT (154 atoms): 22 s on one shared H100.", "rev-vdW-DF2 force constants of an adsorbate by finite differences in our DFT code, 5 runs (154 atoms): 1,440 to 4,555 s each on 16 vCPUs (AMD EPYC, Intel Xeon)."]}